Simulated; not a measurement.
{"material": "amorphous In₅₉Zn₄₁ oxide", "family": "amorphous oxide semiconductors", "design": {"base": "In", "second": "Zn", "second_percent": 41, "third": null, "third_percent": 0, "fourth": null, "fourth_percent": 0}, "nominal_atomic_percent": {"In": 25.71, "O": 56.43, "Zn": 17.86}, "method": "The learned potential PET-MAD-S 1.6 cooled 6 melts of about 101 atoms (starting temperature 2900 to 3500 K) at 64 to 200 K/ps, with its pressure corrected to DFT's, to 45% of their starting temperature, and then to 300 K in a few ps. r²SCAN+rVV10 then relaxed each glass's atoms and volume at 0 K. Springs kept the hot anions from pairing. So fast a quench leaves more disorder than a real glass has, and the composition may really crystallise or unmix. VASP then calculated the cells in r²SCAN+rVV10 at one k-point, without spin. A cell counts as relaxed if no force is over 0.15 eV/Å. A learned potential proposes how the ions follow a strain or a field, and directions in which it slides are pinned. That can leave one cell's modulus a fifth too high. The moduli are Voigt's averages, an upper bound. Neighbours are counted within 1.32 times the cation's usual distance to its three nearest anions, and their means are over the cations. The mean bond length averages each kind of bond's median. The formation energy is from the elements' crystals and molecules, whose runs had their own cutoff and k-meshes, with no correction. The electrons' responses are plain r²SCAN's. ε∞ is from our DFT code, by perturbation theory on a 3×3×3 mesh, with the cells as VASP had relaxed them. The ions' part of κ is VASP's, with Born charges from a finite field at one k-point. The spectrum is VASP's, of independent electrons on a 3×3×3 mesh, with the empty bands raised by HSE06's shift. Tauc's line is fitted where α is 30,000 to 200,000 per cm, and no gap is given where it ends well below the cells' lowest transitions. The index is at 633 nm, from our DFT code's ε∞, with that spectrum's dispersion.", "check_against_measurements": {"summary": "Against measurements on dense films and bulk glasses of oxides and oxynitrides, this method's mean error, and its root-mean-square error in a change, were: density 1% low and 5% (45 cases); Young's modulus 18% low and 21% (29 cases); index 1% high and 3% (34 cases); dielectric constant κ 3% low and 37% (76 cases); Tauc gap 13% low and 23% (31 cases, and 1 with no value). Over amorphous materials of all sorts, they were 1% high and 2% for 50 bond lengths, and 1% high and 13% for 53 coordination numbers. No formation energy or thermal conductivity was compared. Those cases had ε∞ from VASP's finite field at one k-point, so the index and κ with our DFT code's ε∞ haven't been compared with measurements.", "properties": {"density": {"bar": "met", "least_change_taken_as_resolved": "12%"}, "Young's modulus": {"bar": "missed, with an error in a change of 21% (23% among films), against a bar of 11% and 64% for predicting no change", "least_change_taken_as_resolved": "26%"}, "refractive index": {"bar": "missed, with an error in a change of 4.1% among films, against a bar of 3.5% and 19% for predicting no change", "least_change_taken_as_resolved": "7%"}, "dielectric constant κ": {"bar": "missed, with an error in a change of 37% (45% among films), against a bar of 15% and 90% for predicting no change", "least_change_taken_as_resolved": "57%"}, "mean bond length": {"bar": "missed, with an error in a change of 2.7% among films, against a bar of 2% and 22% for predicting no change", "least_change_taken_as_resolved": "4%"}, "mean coordination number": {"bar": "missed, with an error in a change of 13% (15% among films), against a bar of 10% and 69% for predicting no change", "least_change_taken_as_resolved": "17%"}}}, "density_g_per_cm3": {"mean": 6.395, "standard_error": 0.019, "cells": 6}, "youngs_modulus_gpa": {"mean": 98.844, "standard_error": 3.219, "cells": 6}, "refractive_index": {"mean": 2.238, "standard_error": 0.004, "cells": 4}, "static_dielectric_constant": {"mean": 14.991, "standard_error": 0.566, "cells": 4}, "mean_coordination": {"mean": 5.0, "standard_error": 0.026, "cells": 6}, "mean_bond_length_angstrom": {"mean": 2.099, "standard_error": 0.001, "cells": 6}, "formation_energy_ev_per_atom": {"mean": -1.675, "standard_error": 0.003, "cells": 6}, "reuss_lower_bound_on_youngs_modulus_gpa": 91.854, "neighbours": {"In": {"O": {"number": 5.519, "median_distance_angstrom": 2.157}}, "O": {"In": {"number": 2.518, "median_distance_angstrom": 2.157}, "Zn": {"number": 1.342, "median_distance_angstrom": 1.99}}, "Zn": {"O": {"number": 4.25, "median_distance_angstrom": 1.99}}}, "notes_on_the_results": {"remarks": ["1 of the 6 melts showed Bragg peaks at first, and ended amorphous only when cooled again, faster.", "HSE06's highest filled and lowest empty levels at Γ, which may be a defect's, lie 1.97, 2.01, 1.99, 2.03 eV apart in the cells. It puts the six levels on each side of the gap 1.15 eV further apart, on average, than r²SCAN does.", "No Tauc gap is given, since the fitted line ends below the cells' lowest transitions.", "The cells' own indices are 2.235, 2.239, 2.231, 2.248, and those cells' mean density is 6.391 g/cm³.", "These cells' mean spectrum absorbs at the index's wavelength (α is about 1,000 cm⁻¹), so that figure is the real part."]}, "run_times": ["melt and quench on the learned potential PET-MAD-S 1.6, 6 runs (101 atoms): 1,981 to 3,466 s each on 16 vCPUs (AMD EPYC, Intel Xeon).", "r²SCAN response to a field in our DFT code, 4 runs (101 atoms): 31 to 36 s each on one H100."]}